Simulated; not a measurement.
{"formula": "Bi2MgO4", "space_group": "C2/m", "property": "point defect", "of": {"defect": "Mg on Bi's site"}, "method": {"name": "r²SCAN supercell at one k-point, searched from several starting structures in PBEsol, corrected for its size, and set against HSE06's band edges", "program": "VASP 6.6.1, with our DFT code for the band edges and the permittivity, and pydefect 0.10.1 for the correction", "known_error": "This sort of defect wasn't checked systematically, but donors' levels deeper than 0.1 eV were 0.4 eV from measured ones on average, and anion vacancies' 0.6 eV, and localised holes were up to 0.8 eV too deep; formation energies were 0.5 eV off for Schottky and Frenkel pairs, nearly all in halides, and a like calculation of neutral oxygen vacancies was 0.8 eV off."}, "notes": ["Charges from +1 to −1 were calculated, in a supercell of 56 atoms whose images lie 9.5 Å apart. There, at one mean-value k-point, away from Γ, VASP relaxed eight defect structures with PBEsol, and then, with r²SCAN, the best at each charge that the defect held. A relaxation stops, often at its first step in the second functional, once it is predicted to gain under 4 meV more in the first or 8 meV in the second, and that gain is counted. One that runs out of steps may have up to 50 meV left. The size correction (after Kumagai and Oba) uses a static permittivity of 8 to 42 by axis.", "This Mg has no valence electron left to give once the defect's charge is −1, so at +1 the further holes are on the host's atoms. Only the nearest neighbours are listed, so longer bonds may be left out. In such a compound of Bi, HSE06's gap may be too wide as well as too narrow, and the levels' depths err with it. The edges' error also passes into the formation energies of charged states, and of those with a shallow or localised carrier."], "caution": "Some of these results are doubtful; see the notes after them.", "values": {"host_band_gap_eV": 3.23, "stable_charges": [1, 0, -1], "transition_levels": [{"charges": "+1/0", "above_valence_band_eV": null, "below_conduction_band_eV": null}, {"charges": "0/-1", "above_valence_band_eV": 0.75, "below_conduction_band_eV": 2.48, "kind": "hole localised at the defect"}], "formation_energy_with_fermi_level_at_valence_band_top_eV": {"+1": 2.06, "0": 2.14, "-1": 2.89}, "formation_energy_with_fermi_level_in_mid_gap_eV": 1.28, "growth_for_these_energies": {"favours_the_defect": "most", "chemical_potentials_from_elements_at_0_K_eV": {"Mg": -4.85, "Bi": -1.56}, "in_equilibrium_with": ["the phases into which the crystal would decompose, in its place", "O₂ gas at 1000 K and 1 bar", "solid Bi₂O₃ from the Materials Project", "solid MgO from the Materials Project"]}, "opposite_growth": {"chemical_potentials_from_elements_at_0_K_eV": {"Mg": -3.81, "Bi": 0.0}, "in_equilibrium_with": ["the phases into which the crystal would decompose, in its place", "elemental Bi", "solid Bi₂O₃ from the Materials Project", "solid MgO from the Materials Project"], "adds_to_formation_energy_eV": 0.52}, "unpaired_electrons": {"+1": 0, "0": 1, "-1": 0}, "capture_of_a_carrier": {"charge_before": 0, "captures": "electron", "zero_phonon_line_eV": 2.48, "relaxation_energy_eV": 1.43, "mean_phonon_energy_meV": 43, "huang_rhys_factor": 33.0, "classical_barrier_to_nonradiative_capture_eV": 0.19, "emission_peak_if_radiative_eV": 1.05, "emission_width_at_300_K_eV": 0.71}}, "structure": {"cell": {"a": 10.306, "b": 3.365, "c": 6.701, "beta": 115.17}, "sites": [["Bi", "4i", 0.2051, 0, 0.2265], ["Mg", "2c", 0, 0, 0.5], ["O", "4i", 0.1679, 0, 0.8056], ["O", "4i", 0.3779, 0, 0.5502]], "relaxed_in": "r²SCAN", "starting_structure": "a calculated one from the Materials Project"}, "ground_state": {"method": "r²SCAN", "program": "our DFT code", "energy_above_hull_meV_per_atom": 49, "magnetic_order": "none"}, "notes_on_the_results": {"notes": ["Aligned by the mean electrostatic potential, HSE06's valence-band top lies 0.50 eV below r²SCAN's, and its conduction-band bottom 0.21 eV above r²SCAN's, whose gap is 2.53 eV with the supercell's settings. These values leave out spin–orbit coupling, which narrows the ground state's gap by 0.08 eV. Unless it is said below, a deep level stays put while those edges move, so its depth changes by that edge's shift.", "The level (+1/0) isn't settled, since if the localised hole comes out too deep, it comes out too near the valence band. The crossing (+1/−1) doesn't depend on that, and lies 0.42 eV above the valence-band top. At the level (0/−1) the hole is localised on a pair of O that were 2.95 Å apart. Its energy is taken from the orbital that it empties, in the distorted cell with that orbital filled, since r²SCAN would spread it out, and moves with the valence-band top from r²SCAN to HSE06.", "At a charge of −1, it has 5 O at 1.97 to 2.38 Å, where Bi had 3 O at 2.14 to 2.20 Å, and lies 0.5 Å off the site. At a charge of +1, it has 4 O at 1.95 to 2.05 Å, where Bi had 3 O at 2.14 to 2.20 Å, and lies 0.4 Å off the site, and one O atom has moved 0.8 Å towards the defect's site, and two O have formed a bond of 1.55 Å. At a charge of 0 the defect has the localised hole. It is shared by two O, which close from 2.95 to 2.39 Å and hold 52% and 36% of its orbital.", "These energies put the crystal 49 meV per atom above its competing phases of other formulas, so it is taken as level with them, which narrows the chemical potentials' range or fixes them.", "At a charge of 0 the defect can capture an electron from the conduction-band bottom, which frees 2.48 eV. The atoms then move, by 5.8 amu^½ Å in mass-weighted distance, and give 1.43 eV to phonons, so the emission peaks at 1.05 eV. Of that relaxation, 0.36 eV is the correction for the cell's size, mostly for the ions' polarisation beyond it. The motion and its forces are only those within the cell. By the forces that set off that motion, the phonons' mean energy is 43 meV, and so the Huang–Rhys factor is 33. That makes the band 0.59 eV wide at half its height in the cold, and 0.71 eV at 300 K. The two states' parabolas cross 0.19 eV up, which is the classical barrier to capture without light. Any error in HSE06's gap passes into these energies. Stiff modes rule the phonons' mean energy, so the Huang–Rhys factor is a lower bound. In our tests in GaN, this method's emission peaks were 0.15 to 0.9 eV too low.", "By this method a hole also traps itself in the perfect crystal, by 0.36 eV, so no more than the rest of its depth binds it to the defect.", "These numbers aren't settled, and are only for information. Counted from the valence-band top, the runs put the level (+1/0) at 0.08 eV.", "O₂ is taken as no richer than at 1000 K and 1 bar, and all else is at 0 K. With the Fermi level less than 0.33 eV below the conduction-band bottom its energy is below zero, so it would form until it had pushed the Fermi level back.", "The remaining notes are on the crystal's structure and ground state.", "The crystal's relaxation began in space group C2/m with 14 atoms in the primitive cell, and ended within 0.03 Å of a smaller cell in that group.", "Another structure of this formula, one built by analogy with a form of MgSb₂O₄, in space group P4_2/mbc, lies 39 meV per atom below the crystal.", "Without spin–orbit coupling, a wide gap in r²SCAN of an oxide of Bi is typically within about 10% of the measured edge of absorption."]}, "run_times": {"this_property": ["Our DFT code, r²SCAN single point, 2 runs (7 atoms): 7 s (108 k-points) and 19 s (450 k-points) on 4 vCPUs.", "Our DFT code, HSE06 single point with band energies (7 atoms, 108 k-points, bands at 3 k-points): 45 s on 16 vCPUs (Intel Xeon).", "Our DFT code, r²SCAN single point with band energies (7 atoms, 225 k-points, bands at 4 k-points): 9 s on 4 vCPUs (Intel Xeon Platinum 8488C).", "Our DFT code, r²SCAN DFPT Γ-point phonons, permittivity and Born charges with their ground state (7 atoms, 108 k-points, further k-points of its own for the field's response): 13 s on 16 vCPUs (AMD EPYC).", "pydefect, finite-size charge corrections, 16 runs: 2 to 4 s each on 4 vCPUs, summing to 41 s.", "Its runs, timed or not, include those on the perfect crystal, and any on an element, but not those behind its hull of competing phases."]}}